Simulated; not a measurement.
{"formula": "Y4Ag2AuGa", "space_group": "R-3m", "property": "plasma frequency and Fermi velocity", "method": {"name": "r²SCAN", "program": "The DFT code and BoltzTraP2 26.3.1", "known_error": "In our tests on 28 metals, its plasma frequencies missed the measured ones by 13% in the median and were mostly too high, most of all in the magnets Fe and FeSn, at 1.7 and 2.6 times the measured."}, "notes": ["BoltzTraP2 interpolated the bands from 132 irreducible k-points. The sums over the Fermi surface are at 300 K, without spin–orbit coupling. The plasma frequency is Drude's, unscreened. All electrons are taken to have one mean free path λ, which isn't calculated. Correlations that make electrons heavier are left out."], "values": {"plasma_frequency_eV": 3.54, "rms_fermi_velocity_1e5_m_per_s": 4.22, "resistivity_times_mean_free_path_1e-16_ohm_m2": 17.8, "lowest_plasma_frequency_eV": 3.48, "highest_plasma_frequency_eV": 3.57, "resistivity_times_mean_free_path_along_best_axis_1e-16_ohm_m2": 17.6, "resistivity_times_mean_free_path_along_worst_axis_1e-16_ohm_m2": 18.2}, "structure": {"cell": {"a": 5.088, "c": 25.018}, "sites": [["Y", "6c", 0, 0, 0.1241], ["Y", "6c", 0, 0, 0.3741], ["Ag", "6c", 0, 0, 0.2476], ["Au", "3a", 0, 0, 0], ["Ga", "3b", 0, 0, 0.5]], "relaxed_in": "r²SCAN", "starting_structure": "a calculated one from the Alexandria database"}, "ground_state": {"method": "r²SCAN", "program": "dft", "energy_above_hull_meV_per_atom": 21, "magnetic_order": "none"}, "notes_on_the_results": {"notes": ["The plasma frequency is 3.57 eV in the ab plane and 3.48 along c, with a root mean square of 3.54. On their own k-mesh, these sums have 0.63 states per eV and atom at the Fermi level.", "The resistivity times λ is 17.6 × 10⁻¹⁶ Ω m² in the ab plane and 18.2 along c, with a harmonic mean of 17.8."]}, "run_times": {"this_property": ["r²SCAN single point with band energies (8 atoms, 256 k-points, bands at 58 k-points): 12 s on 4 vCPUs (AMD EPYC).", "r²SCAN single point with band energies, 2 runs (8 atoms, 256 k-points): 9 s (bands at 132 k-points) and 13 s (bands at 320 k-points) on 16 vCPUs (AMD EPYC).", "BoltzTraP2, band interpolation and Boltzmann transport, 2 runs (8 atoms, 6 bands): 4 s (58 irreducible k-points) and 6 s (132 irreducible k-points) on 4 vCPUs (AMD EPYC).", "Together these used 7.3 vCPU-minutes."]}}